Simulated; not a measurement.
{"formula": "Zn3Al", "space_group": "Pmmm", "property": "Bader charges", "method": {"name": "r²SCAN, with Bader's analysis of the density", "program": "our DFT code", "known_error": "In our tests on over 100 crystals, our DFT code's and VASP's mean charges of an element differed by 0.01 e in the median, and by about 0.3 e at most, in perchlorates, where our DFT code's match a calculation with all the electrons."}, "notes": ["Sites are numbered by element in the order of the structure's list, and are given only where an element's atoms differ by 0.05 e or more.", "A Bader charge is not an oxidation state: in a salt it's usually smaller, and in an alloy it also counts how the atoms share the space.", "Our own script averages the atoms' charges, and gives any maximum of the density on a bond between two like atoms of a non-metal or metalloid to those atoms.", "Electrons between the atoms, as in an electride, count as an atom's unless the density has a maximum there."], "values": {"mean_charges_e": {"Zn": -0.2, "Al": 0.59}, "charges_of_unlike_sites_e": {"Zn1": -0.12, "Zn2": -0.24}, "mean_basin_volumes_Å3": {"Zn": 15.4, "Al": 13.2}}, "structure": {"cell": {"a": 2.788, "b": 3.892, "c": 5.479}, "sites": [["Zn", "1a", 0, 0, 0], ["Zn", "2t", 0.5, 0.5, 0.2474], ["Al", "1c", 0, 0, 0.5]], "relaxed_in": "r²SCAN", "starting_structure": "a calculated one from the Alexandria database"}, "ground_state": {"method": "r²SCAN", "program": "our DFT code", "energy_above_hull_meV_per_atom": 37, "magnetic_order": "none"}, "run_times": {"this_property": ["Our DFT code, r²SCAN single point with Bader charges (4 atoms, 3,456 k-points): 25 s on 4 vCPUs (AMD EPYC)."]}}